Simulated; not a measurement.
{"formula": "AlCrSe3", "space_group": "P2_1/m", "property": "effective masses", "method": {"name": "r²SCAN+rVV10 without spin–orbit coupling or phonons, as the bare bands' conductivity masses, averaged over each edge's carriers at 300 K", "program": "The DFT code and BoltzTraP2 26.3.1"}, "notes": ["The layers lie in the ab plane.", "A carrier's mass is the harmonic mean over directions.", "The distance to the next band is the least at one k-point, among the states within 0.1 eV of the edge.", "The moments are held in their order, which a real crystal may have lost at 300 K. Another order, even of nearly the same energy, can halve or double a heavy mass.", "The remaining notes are on the crystal's structure and ground state.", "Without a U, the gap in r²SCAN+rVV10 of a compound with moments on an open d shell can be several times too narrow.", "r²SCAN+rVV10 can choose the wrong magnetic order, or give one to a crystal that really has none."], "caution": "Some of these results are doubtful; see the notes after them.", "structure": {"cell": {"a": 6.253, "b": 3.726, "c": 10.147, "beta": 96.9}, "sites": [["Al", "2e", 0.0144, 0.25, 0.2468], ["Cr", "2e", 0.5336, 0.25, 0.6635], ["Se", "2e", 0.2659, 0.25, 0.4488], ["Se", "2e", 0.6383, 0.25, 0.2179], ["Se", "2e", 0.8356, 0.25, 0.8573]], "relaxed_in": "r²SCAN+rVV10", "starting_structure": "a calculated one from the Alexandria database"}, "values": {"electron_mass_mₑ": 3.5, "electron_masses_by_direction_mₑ": {"at 3° from the normal to the bc plane": 2.4, "along b": 2.5, "at 3° from c": 22}, "electron_mass_within_layers_mₑ": 2.5, "electron_density_of_states_mass_mₑ": 3.3, "effective_density_of_conduction_states_at_300_K_per_cm3": 1.5e+20, "distance_to_the_next_conduction_band_of_its_spin_eV": 0.3, "hole_mass_mₑ": 1.6, "hole_masses_by_direction_mₑ": {"along b": 0.61, "at 3° from a": 4.4, "at 3° from the normal to the ab plane": 24}, "hole_mass_within_layers_mₑ": 1.1, "hole_density_of_states_mass_mₑ": 2.2, "effective_density_of_valence_states_at_300_K_per_cm3": 8.5e+19, "distance_to_the_next_valence_band_of_its_spin_eV": 0.06}, "ground_state": {"method": "r²SCAN+rVV10", "program": "dft", "energy_above_hull_meV_per_atom": 60, "magnetic_order": "antiferromagnetic"}, "notes_on_the_results": {"notes": ["The magnetic cell is twice as large as the crystal's primitive cell. That folds the bands, so the next band can be the same one, brought from another wavevector.", "The remaining notes are on the crystal's structure and ground state.", "The crystal lies 60 meV per atom above another structure of this formula, one built by analogy with a form of GaCrSe₃, in space group Pnma."], "on_the_method": {"known_error": "We have no test on magnets or on bands as narrow as its electrons', whose masses depend strongly on the functional, and whose real carriers often hop as small polarons."}}, "run_times": {"this_property": ["r²SCAN+rVV10 single point with band energies, 7 runs (20 atoms, 84 k-points, spin-polarised): from 14 s (bands at 1 k-point) to 2.9 min (bands at 184 k-points) on 16 vCPUs, summing to 9.7 min.", "BoltzTraP2, band interpolation and Boltzmann transport (20 atoms, 18 bands, 547 irreducible k-points): 22 s on 4 vCPUs (AMD EPYC).", "Together these used 2.6 vCPU-hours."]}}